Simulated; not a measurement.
{"material": "amorphous Ti₅₈Ca₂₄La₁₂W₆", "nominal_atomic_percent": {"Ca": 24.0, "La": 12.0, "Ti": 58.0, "W": 6.0}, "how_its_cells_were_made": "The learned potential PET-MAD-S 1.6 cooled 6 melts of about 100 atoms (starting temperature 1700 to 2000 K) at 19 to 22 K/ps, with its pressure corrected to DFT's, to 45% of their starting temperature, and then to 300 K in a few ps. VASP, in r²SCAN at one k-point, without spin, then relaxed each glass's atoms and volume at 0 K. So fast a quench leaves more disorder than a real glass has, and the composition may really crystallise or unmix.", "caution": "Some of these results are doubtful; see the notes after them.", "cell": "Number 2 of 6. One cell's values scatter about the glass's.", "atoms_in_the_cell": {"Ca": 24, "La": 12, "Ti": 58, "W": 6}, "structure": {"method": "A learned potential's quench, relaxed in r²SCAN by VASP.", "cubic_cell_side_angstrom": 13.695, "positions_angstrom": {"Ca": [[11.02, 8.79, 11.52], [9.29, 10.22, 7.97], [7.87, 6.28, 11.7], [8.97, 0.16, 8.25], [0.83, 7.77, 12.68], [12.43, 8.05, 8.27], [0.7, 3.73, 12.5], [3.6, 11.17, 11.24], [7.99, 2.29, 0.42], [2.78, 1.23, 9.9], [1.8, 8.96, 9.27], [5.05, 3.51, 11.66], [13.64, 11.83, 10.92], [11.24, 5.06, 11.96], [5.36, 8.26, 8.4], [12.25, 1.39, 10.15], [6.37, 0.02, 11.5], [8.39, 3.01, 10.05], [7.31, 9.97, 11.12], [8.81, 6.61, 8.45], [4.4, 7.32, 11.76], [8.93, 8.8, 0.74], [9.96, 12.48, 11.51], [2.09, 5.19, 9.4]], "La": [[8.89, 12.46, 1.23], [3.75, 7.96, 1.57], [3.22, 4.16, 0.99], [5.73, 10.99, 0.55], [9.77, 5.05, 1.45], [5.66, 12.15, 8.35], [2.13, 10.99, 1.16], [11.71, 1.24, 0.51], [11.56, 4.28, 8.44], [2.13, 0.33, 13.54], [12.44, 11.18, 0.72], [6.34, 5.76, 1.04]], "Ti": [[0.45, 0.69, 7.72], [12.44, 12.0, 7.91], [4.25, 12.81, 2.76], [3.58, 10.65, 6.4], [11.54, 9.11, 2.99], [8.21, 3.3, 4.05], [2.79, 3.63, 4.3], [13.61, 10.89, 3.61], [9.18, 9.89, 3.89], [2.59, 8.06, 6.43], [7.34, 1.24, 5.58], [13.69, 8.09, 4.75], [5.59, 12.6, 5.38], [0.2, 4.2, 4.32], [12.55, 2.18, 6.05], [9.58, 5.37, 5.54], [4.68, 8.0, 4.76], [3.05, 1.47, 2.59], [7.19, 5.64, 4.01], [6.08, 6.18, 6.32], [4.34, 1.19, 4.98], [11.49, 10.71, 5.62], [9.83, 2.54, 6.03], [0.73, 6.16, 6.53], [4.57, 5.5, 3.6], [1.4, 1.37, 5.01], [12.54, 4.3, 1.43], [5.52, 3.58, 5.53], [0.59, 10.18, 6.32], [5.34, 4.42, 8.22], [0.83, 5.89, 1.89], [6.41, 10.03, 5.72], [6.83, 8.47, 3.28], [7.67, 3.89, 6.85], [6.48, 0.56, 3.17], [10.99, 7.89, 5.55], [2.18, 6.58, 4.15], [1.54, 11.95, 8.0], [13.57, 12.79, 5.61], [8.65, 12.22, 5.37], [3.01, 0.05, 6.93], [11.02, 13.57, 5.85], [5.08, 1.09, 0.8], [12.23, 6.23, 3.44], [0.87, 3.44, 6.96], [11.01, 12.12, 3.55], [8.17, 7.92, 5.6], [5.57, 3.1, 2.74], [7.0, 11.49, 3.36], [0.61, 2.35, 2.33], [5.59, 1.7, 7.7], [12.16, 7.16, 0.95], [3.4, 5.37, 6.43], [12.1, 5.11, 5.93], [9.52, 7.16, 3.49], [9.39, 0.84, 3.67], [11.17, 3.48, 3.79], [12.33, 0.88, 3.6]], "W": [[2.35, 12.21, 4.61], [4.65, 10.43, 3.66], [3.34, 2.73, 7.11], [0.45, 8.5, 2.21], [2.24, 9.48, 4.12], [0.83, 13.34, 2.81]]}}, "density": {"method": "The volume that VASP's r²SCAN gave after the learned potential's quench.", "known_error": "Against 31 measured amorphous metals it was 3% high on average, and its root-mean-square error in a change was 9%.", "g_per_cm3": 4.21}, "resistivity": {"method": "Calculated by the Kubo–Greenwood formula, in r²SCAN without spin, by our plane-wave PAW DFT code, at 500 eV on a shifted 3×3×3 mesh. The formula's delta function is broadened to a half-width of 0.1 eV at 1/e of its height. The conductivity is averaged over the axes. The structure is VASP's relaxed one, with no thermal motion, so the temperature enters only by the Fermi function. Spin–orbit coupling, localisation beyond the cell, and a real sample's impurities, voids and surfaces are left out.", "known_error": "It narrowly missed our bar on 93 measured amorphous metals with under 40% of Mn, Fe and Co. It was about 10% low on average, and the root-mean-square error of the logarithm was 26% (32% among films), against 53% for one constant. By a split made afterwards, the 71 that are based on transition metals give 21% against 28%, with 83% of clearly different pairs in the right order, where our bar is 85%. All ten that measure over 300 µΩ cm came out at 0.4 to 0.7 of that. Only one of the 93 held nitrogen, and none was a boride or phosphide of an early transition metal.", "at_300_k_microohm_cm": 184.0, "at_other_broadenings_microohm_cm": {"0.05 eV": 181.0, "0.2 eV": 187.0, "0.4 eV": 185.0}, "notes_on_the_results": {"cautions": ["Among the checked alloys that were calculated at 100 to 200 µΩ cm, one constant did as well as this method (22%), so a small difference from another such alloy may not be real."]}}, "density_of_states": {"method": "Our sums over the same levels, in r²SCAN without spin, by our plane-wave PAW DFT code, each broadened by exp(−x²/s²) with s = 0.15 eV, and counting both spins.", "known_error": "It wasn't checked against measurements. A measured Sommerfeld coefficient is larger than the bare one, by the electrons' coupling to vibrations and spins.", "at_the_fermi_level_per_ev_and_atom": 1.2}, "notes_on_the_results": {"caution": ["Some or all of this alloy's cells have partly unmixed, into domains about as wide as a cell. So the values can depend on the cell's size, and needn't be a uniform glass's."]}, "run_times": ["r²SCAN ground state and Kubo–Greenwood sums in our DFT code (100 atoms): 724 s on 16 vCPUs (AMD EPYC)."]}